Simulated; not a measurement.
{"formula": "Mn2RuRh", "space_group": "P4/mmm", "property": "electric field gradients and quadrupole couplings", "method": {"name": "r²SCAN", "program": "dft", "known_error": "In our tests on 74 crystals, none a known magnet or with a U, 83 quadrupole couplings lay typically 10% from the measured ones, but small ones can be far off, and in four salts with nearly degenerate d orbitals Fe's Mössbauer splittings were mostly 1.6 to 3 times too large."}, "notes": ["The gradients are for atoms at rest. Vzz is the tensor's principal value of largest size. A coupling is the size of eQVzz/h, for the isotope's tabulated quadrupole moment Q (Stone, IAEA, INDC(NDS)-0833, 2021).", "The gradients are those of the magnetic state, whose order, uneven filling of the orbitals or slight distortion can give a site a gradient or an asymmetry that the structure's symmetry forbids. Where it makes a site's atoms differ, the largest is given. An NQR line leaves out the hyperfine field of that order, which would split it.", "The remaining notes are on the crystal's structure and ground state.", "r²SCAN can give a metal moments that are too large, or that the real one lacks, and can choose the wrong order.", "r²SCAN's large moments on Mn made several metals' volumes over 5% too large in our tests."], "caution": "Some of these results are doubtful; see the notes after them.", "structure": {"cell": {"a": 3.013, "c": 6.009}, "sites": [["Mn", "2g", 0, 0, 0.2495], ["Ru", "1c", 0.5, 0.5, 0], ["Rh", "1d", 0.5, 0.5, 0.5]], "relaxed_in": "r²SCAN", "starting_structure": "a calculated one from the Alexandria database"}, "values": {"sites": {"Mn": {"Vzz_1e21_V_per_m2": 0.0}, "Ru": {"Vzz_1e21_V_per_m2": 0.24, "asymmetry": 0.0, "isotope": "101Ru", "quadrupole_coupling_size_MHz": 2.67, "highest_NQR_line_MHz": 0.8}, "Rh": {"Vzz_1e21_V_per_m2": 1.8, "asymmetry": 0.0}}}, "ground_state": {"method": "r²SCAN", "program": "dft", "energy_above_hull_meV_per_atom": 27, "magnetic_order": "ferromagnetic"}, "notes_on_the_results": {"notes": ["At Mn, Vzz is under 0.005 in size, and is counted as zero.", "At Ru and Rh, a coarser mesh of k-points may change the gradient by up to a quarter, or by 0.04 × 10²¹ V/m² where it is small."]}, "run_times": {"this_property": ["r²SCAN single point with electric field gradients, 2 runs (4 atoms, spin-polarised): 33 s (7,056 k-points) and 86 s (17,576 k-points) on 16 vCPUs (AMD EPYC)."]}}